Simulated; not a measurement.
{"formula": "MoH5C9O3F3", "space_group": "P1", "property": "spin–orbit splittings at the band edges", "method": {"name": "r²SCAN with spin–orbit coupling", "program": "dft", "known_error": "In our tests on 11 semiconductors with no atom heavier than tellurium, r²SCAN's split-off energies were typically 5% under the measured ones (in Carrier and Wei, arXiv:cond-mat/0403409), while its gaps are usually too narrow, and its spin splittings have had only one test against measurement (Sakano et al., arXiv:1205.3005)."}, "notes": ["The bands, and so the gap, were made self-consistent with spin–orbit coupling, with no atom moved.", "Coordinates of k are in the reciprocal axes of the conventional cell.", "The remaining notes are on the crystal's structure and ground state.", "In a crystal of molecules, the gap in r²SCAN+rVV10 was typically 35 to 45% narrower than by G₀W₀ in our tests."], "values": {"r²SCAN_gap_without_the_coupling_eV": 3.29, "r²SCAN_gap_with_the_coupling_eV": 3.29, "valence_top_at": "near k = (−0.04, 0.5, 0.04)", "conduction_bottom_at": "near k = (−0.04, 0.5, 0.04)", "valence_spin_splitting_meV": 1, "valence_spin_splitting_coefficient_α_eV_Å": "under 0.05", "conduction_spin_splitting_meV": 1, "conduction_spin_splitting_coefficient_α_eV_Å": "under 0.05"}, "structure": {"cell": {"a": 6.315, "b": 6.417, "c": 6.715, "alpha": 107.56, "beta": 97.57, "gamma": 106.9}, "sites": [["Mo", "1a", 0.0034, 0.0071, 0.0001], ["H", "1a", 0.1119, 0.399, 0.8274], ["H", "1a", 0.192, 0.7201, 0.6596], ["H", "1a", 0.4182, 0.1841, 0.8389], ["H", "1a", 0.6951, 0.0669, 0.6414], ["H", "1a", 0.7459, 0.6505, 0.5437], ["C", "1a", 0.0737, 0.213, 0.7702], ["C", "1a", 0.1166, 0.8539, 0.6823], ["C", "1a", 0.1522, 0.8496, 0.1566], ["C", "1a", 0.2176, 0.2667, 0.26], ["C", "1a", 0.2364, 0.0985, 0.7761], ["C", "1a", 0.7157, 0.6894, 0.9744], ["C", "1a", 0.8032, 0.1339, 0.1675], ["C", "1a", 0.8542, 0.0381, 0.6732], ["C", "1a", 0.8815, 0.8175, 0.6192], ["O", "1a", 0.245, 0.7585, 0.2412], ["O", "1a", 0.3355, 0.4108, 0.4162], ["O", "1a", 0.6895, 0.2121, 0.2639], ["F", "1a", 0.5092, 0.6799, 0.8705], ["F", "1a", 0.679, 0.6567, 0.1591], ["F", "1a", 0.7394, 0.4851, 0.8537]], "relaxed_in": "r²SCAN+rVV10", "starting_structure": "a measured one from the Crystallography Open Database"}, "ground_state": {"method": "r²SCAN+rVV10", "program": "dft", "energy_above_hull_meV_per_atom": 400, "magnetic_order": "none"}, "notes_on_the_results": {"notes": ["Without the coupling, neither edge is a threefold level that lies clear of the other bands, so no split-off energy is given.", "Spins at the valence edge: the band's two branches lie 1.5 meV apart. The edge lies 0.091 Å⁻¹ from the zone-boundary point k = (0, 0.5, 0), where time reversal makes them meet, and under 1 meV higher than the band there. Near that point they have no splitting that is linear in k, or one with a coefficient under 0.05 eV Å. The fit gives about 0.011, which is too small to be resolved here.", "Spins at the conduction edge: the band's two branches lie within 1 meV of each other. Near the zone-boundary point k = (0, 0.5, 0) they have no splitting that is linear in k, or one with a coefficient under 0.05 eV Å. The fit gives about 0.014, which is too small to be resolved here."]}, "run_times": {"this_property": ["r²SCAN single point (21 atoms, 48 k-points): 10 s on 4 vCPUs (AMD EPYC).", "r²SCAN single point (21 atoms, 180 k-points): 11 s on 16 vCPUs (AMD EPYC).", "r²SCAN single point with band energies, 3 runs (21 atoms, 48 k-points): from 7 s (bands at 15 k-points) to 11 s (bands at 38 k-points) on 16 vCPUs, summing to 28 s.", "r²SCAN+SOC single point with band energies (21 atoms, 48 k-points, with a search for the band edges over many further k-points): 25 s on 16 vCPUs (AMD EPYC).", "Together these used 18 vCPU-minutes."]}}